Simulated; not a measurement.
{"formula": "CrGeMoO6", "space_group": "P4_2nm", "property": "orbital make-up of the electronic states", "method": {"name": "r²SCAN+U (U = 1 eV on Cr and 2.7 eV on Mo), with Löwdin's projections of the states", "program": "our DFT code", "known_error": "In our tests on eleven compounds of Cr to Ni, VASP's U, which acts on other orbitals than our DFT code's, gave the d states 1 to 9 points more of the valence edge, in one made the lowest empty state another band's, and moved the d states' centre up by up to 0.4 eV and the anion's p down by up to 0.6 in the five where those were compared, while another choice of orbitals often changes a share by 10 to 60% of itself."}, "notes": ["Our DFT code projects the states on free atoms' orbitals, made orthogonal by Löwdin's method, and our own script averages over energy, so counts and shares are approximate.", "A shell's centre is the mean energy of the middle 80% of its filled states, over all its element's atoms, and its marks are the means around their 10% and 90% points. Its count includes its share of the bonds, so a formally empty shell has one too.", "What a shell has below the lowest energy that is counted, as in the 2s bands of N, O and F, is left out, so its count can be short.", "Energies are from the valence-band top, and states are counted down to −12 eV, or −17 for Ge 4s. A shell may have gaps between its marks, so its centre is a mean and needn't be a level. Weight in a distant band can pull a mark far out, and the centre too.", "The U lowers the filled states of the shell that it acts on and raises the empty ones, so these figures depend on its size.", "The shares of the highest filled and the lowest empty state are means over any states that are degenerate with them. Those within 0.3 eV can differ, since a flatter band nearby can outweigh that state.", "The rest of the states lies in shells that aren't named, such as most elements' outer s, or in no orbital, as between the atoms. Most metals' empty p shells aren't projected on, so their neighbours' counts and shares take in part of that weight.", "The remaining notes are on the crystal's structure and ground state.", "The gap in r²SCAN+U may be too narrow, but a U on Mo or W can also open a gap in a crystal that is really a metal.", "r²SCAN+U can choose the wrong magnetic order, or give one to a crystal that really has none."], "caution": "The crystal's structure or ground state is in some doubt; see the notes after the results.", "values": {"filled_shells": {"Cr 3d": {"electrons_per_atom": 4.0, "centre_eV": -2.34, "lower_mark_eV": -5.6, "upper_mark_eV": -0.4}, "Ge 4s": {"electrons_per_atom": 0.6, "centre_eV": -8.44, "lower_mark_eV": -9.1, "upper_mark_eV": -3.7}, "Ge 4p": {"electrons_per_atom": 0.9, "centre_eV": -5.78, "lower_mark_eV": -7.1, "upper_mark_eV": -2.9}, "Mo 4d": {"electrons_per_atom": 3.5, "centre_eV": -4.3, "lower_mark_eV": -7.1, "upper_mark_eV": -0.6}, "O 2p": {"electrons_per_atom": 4.9, "centre_eV": -3.71, "lower_mark_eV": -6.7, "upper_mark_eV": -1.5}}, "shares_within_0.3_eV_of_the_valence_band_top_percent": {"Cr 3d": 50, "O 2p": 43, "Mo 4d": 5, "the rest": 2}, "shares_within_0.3_eV_of_the_conduction_band_bottom_percent": {"Mo 4d": 60, "O 2p": 27, "Cr 3d": 6, "Ge 4p": 2, "Ge 4s": 1, "the rest": 4}, "shares_of_the_highest_filled_state_percent": {"O 2p": 49, "Cr 3d": 48, "Mo 4d": 1, "the rest": 1}, "shares_of_the_lowest_empty_state_percent": {"Mo 4d": 65, "O 2p": 23, "Cr 3d": 6, "Ge 4p": 3, "the rest": 4}}, "structure": {"cell": {"a": 4.508, "c": 8.976}, "sites": [["Cr", "2a", 0, 0, 0], ["Ge", "2a", 0, 0, 0.335], ["Mo", "2a", 0, 0, 0.668], ["O", "4c", 0.1919, 0.1919, 0.4967], ["O", "4c", 0.1952, 0.1952, 0.1745], ["O", "4c", 0.2041, 0.2041, 0.8355]], "relaxed_in": "r²SCAN+U (U = 1 eV on Cr and 2.7 eV on Mo)", "starting_structure": "a calculated one from the Alexandria database"}, "ground_state": {"method": "r²SCAN+U", "program": "our DFT code", "energy_above_hull_meV_per_atom": 3, "magnetic_order": "antiferromagnetic"}, "notes_on_the_results": {"notes": ["The remaining notes are on the crystal's structure and ground state.", "The electrons with a U may settle in several states, and this is the lowest that a search found in this cell."]}, "run_times": {"this_property": ["Our DFT code, r²SCAN+U single point with density of states (18 atoms, 108 k-points, 1,008-point k-mesh for the density of states, spin-polarised): 87 s on 16 vCPUs (AMD EPYC)."]}}